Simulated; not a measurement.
{"formula": "SrNiRhAs2", "space_group": "I-4m2", "property": "orbital make-up of the electronic states", "method": {"name": "r²SCAN, with Löwdin's projections of the states", "program": "our DFT code", "known_error": "In our tests on 61 crystals, our DFT code and VASP agreed within 0.05 eV on a centre and 1 point on a share nine times in ten, but another choice of orbitals often changes a share by 10 to 60% of itself, and typically moves a centre by 0.1 eV, or by 0.3 for an early metal's d and 0.7 for a metal's p."}, "notes": ["Our DFT code projects the states on free atoms' orbitals, made orthogonal by Löwdin's method, and our own script averages over energy, so counts and shares are approximate.", "A shell's centre is the mean energy of the middle 80% of its filled states, over all its element's atoms, and its marks are the means around their 10% and 90% points. Its count includes its share of the bonds, so a formally empty shell has one too.", "Energies are from the Fermi level, and states are counted down to −12 eV, or −17 for As 4s and As 4p. A shell may have gaps between its marks, so its centre is a mean and needn't be a level. Weight in a distant band can pull a mark far out, and the centre too.", "Densities of states are of both spins, and are converged to about 5%, except beside narrow peaks and in dips. Those at the Fermi level are averaged over about 0.1 eV, so beside a steep edge they take in its tail.", "The rest of the states lies in shells that aren't named, such as most elements' outer s, or in no orbital, as between the atoms. Most metals' empty p shells aren't projected on, so their neighbours' counts and shares take in part of that weight.", "The empty d shell of Sr is projected on for the shares, and not for the counts.", "The d shell of Sr is wide enough to take in part of the neighbours' states, so its weight at the Fermi level can be too high."], "caution": "The crystal's structure or ground state is in some doubt; see the notes after the results.", "values": {"filled_shells": {"Ni 3d": {"electrons_per_atom": 8.9, "centre_eV": -2.05, "lower_mark_eV": -3.7, "upper_mark_eV": -0.7}, "Rh 4d": {"electrons_per_atom": 8.4, "centre_eV": -3.15, "lower_mark_eV": -5.2, "upper_mark_eV": -1.0}, "As 4s": {"electrons_per_atom": 1.7, "centre_eV": -11.86, "lower_mark_eV": -12.6, "upper_mark_eV": -7.1}, "As 4p": {"electrons_per_atom": 3.9, "centre_eV": -4.06, "lower_mark_eV": -5.7, "upper_mark_eV": -1.0}}, "states_at_the_fermi_level_per_eV_per_atom": 0.74, "mean_states_per_eV_per_atom_in_ranges_from_the_fermi_level": {"−1.5 to 0 eV": 0.6, "−0.3 to 0 eV": 0.89, "0 to 0.3 eV": 0.69, "0 to 1.5 eV": 0.51}, "shares_at_the_fermi_level_percent": {"Ni 3d": 28, "Rh 4d": 27, "As 4p": 26, "Sr 4d": 12, "As 4s": 2, "the rest": 5}, "states_at_the_fermi_level_per_eV_per_atom_of_its_element": {"Sr 4d": 0.44, "Ni 3d": 1.04, "Rh 4d": 1.0, "As 4s": 0.031, "As 4p": 0.49}}, "structure": {"cell": {"a": 4.106, "c": 11.486}, "sites": [["Sr", "2a", 0, 0, 0], ["Ni", "2c", 0, 0.5, 0.25], ["Rh", "2d", 0, 0.5, 0.75], ["As", "4e", 0, 0, 0.3582]], "relaxed_in": "r²SCAN", "starting_structure": "a calculated one from the Open Quantum Materials Database"}, "ground_state": {"method": "r²SCAN", "program": "our DFT code", "energy_above_hull_meV_per_atom": 44, "magnetic_order": "none"}, "notes_on_the_results": {"notes": ["Within 1.5 eV of the Fermi level the density of states, per eV and atom and averaged over about 0.1 eV, is highest (1.16) at the lower end of that range. Within 1.5 eV of the Fermi level it is lowest (0.31) at −0.85 eV.", "The remaining notes are on the crystal's structure and ground state.", "Another structure of this formula, one built by analogy with a form of LaNiRhAs₂, in space group P4/nmm, lies 38 meV per atom below the crystal."]}, "run_times": {"this_property": ["Our DFT code, r²SCAN single point with density of states, 2 runs (5 atoms, 9×9×9 k-mesh, 17×17×17 k-mesh for the density of states): 2.0 min each on 4 vCPUs (Intel Xeon).", "Of these, the runs added for the analysis of the shells (methods run: r²SCAN) used 7.9 vCPU-minutes.", "Of these, the runs added for the analysis of the Fermi level (methods run: r²SCAN) used 8.0 vCPU-minutes.", "A calculation may also rest on runs that weren't added for it."]}}